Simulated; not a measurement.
{"formula": "Sr2Ru7O18", "space_group": "P-1", "property": "surface energy and work function", "of": {"face": "(1 -1 1)", "termination": "2 O (out of SrO6), with half a plane of Ru at 0.97 Å, half a plane of Ru at 1.09 Å, SrO4 (out of SrO6) at 2.04 Å and 3 O at 2.31 Å beneath it as cut"}, "method": {"name": "r²SCAN on a slab", "program": "dft", "known_error": "In our r²SCAN tests on four faces of Fe and Ni, work functions were 0.25 to 1.0 eV too low, and Fe's mean surface energy matched measurement; other magnets' are untested."}, "notes": ["The slab was started in the crystal's magnetic order, and no other was tried at the face.", "The surface stress is rough: in our test on one face of a metal, it went from 0.8 to 1.9 N/m with the mesh and the thickness.", "The moments are sizes, for each element's outermost atoms, however deep those lie. Each is within a sphere whose radius is about 0.4 of its atom's shortest bond, so a change in that bond at the face changes the value by that alone.", "The cut isn't flat, but goes round some atoms.", "The cut breaks 14.3 Sr–O (2.60 to 2.87 Å) and 11.4 Ru–O (1.92 to 2.06 Å) bonds per nm², for the two new faces together.", "The slab is bare and stoichiometric. A learned potential (PET-OMat) chose its cut and starting positions, from which r²SCAN relaxed it. A reconstruction may have been missed, and no other thickness was tried.", "The remaining notes are on the crystal's structure and ground state.", "r²SCAN can choose the wrong magnetic order, or give one to a crystal that really has none."], "caution": "Some of these results are doubtful; see the notes after them.", "values": {"surface_energy_J_per_m2": 1.1, "work_function_eV": 5.95, "tensile_surface_stress_averaged_over_directions_N_per_m": 0.3, "outer_atoms_move_out_from_slab_middle_A": {"O": {"least": 0.35, "greatest": 0.78}}, "moment_within_spheres_of_topmost_atoms_μB": {"Ru": 0.3}, "their_moment_within_spheres_in_the_crystal_μB": {"Ru": 1.25}}, "structure": {"cell": {"a": 6.665, "b": 7.048, "c": 7.538, "alpha": 92.39, "beta": 95.24, "gamma": 115.94}, "sites": [["Sr", "2i", 0.3148, 0.6826, 0.1046], ["Ru", "1a", 0, 0, 0], ["Ru", "2i", 0.1702, 0.3813, 0.6955], ["Ru", "2i", 0.2056, 0.8781, 0.6891], ["Ru", "2i", 0.387, 0.2803, 0.3831], ["O", "2i", 0.0637, 0.2723, 0.916], ["O", "2i", 0.0911, 0.7616, 0.4537], ["O", "2i", 0.0917, 0.1295, 0.2508], ["O", "2i", 0.1043, 0.6058, 0.7832], ["O", "2i", 0.2831, 0.1682, 0.6099], ["O", "2i", 0.287, 0.0111, 0.9305], ["O", "2i", 0.32, 0.5159, 0.4769], ["O", "2i", 0.4835, 0.5509, 0.8109], ["O", "2i", 0.4969, 0.0838, 0.3238]], "relaxed_in": "r²SCAN", "starting_structure": "a guess, made by putting other elements into another crystal's structure, and relaxing or resizing it with learned potentials", "slab": {"atoms": 108, "thickness_A": 18.0, "surface_cell": {"a": 7.28, "b": 10.1, "gamma": 72.3}}}, "ground_state": {"method": "r²SCAN", "program": "dft", "energy_above_hull_meV_per_atom": 15, "magnetic_order": "antiferromagnetic", "kind_of_order_is_decided_in_this_method": false}, "notes_on_the_results": {"notes": ["Relaxing moves O atoms by up to 2.3 Å, so the values are of a face that has rearranged, and may no longer end as it was cut.", "The remaining notes are on the crystal's structure and ground state.", "The magnetic order is undecided, since the lowest states are too close to rank with confidence.", "Against the structure on which the magnetic orders were first compared, the lowest one's relaxation strains the crystal by up to 1.9% and shifts atoms by up to 0.10 Å.", "Without a U, the gap in r²SCAN of a compound with moments on an open d shell can be several times too narrow.", "The ground state leaves out spin–orbit coupling, which is strong on Ru, and can change or remove the moments, and with them the order and any gap."]}, "run_times": {"this_property": ["The learned potential PET-OMat, first guess at the structure, which DFT may not use (54 atoms): 13 s on 4 vCPUs (Intel Xeon).", "The learned potential PET-OMat, screening and relaxations of candidate slabs, 6 runs: from 10 s (at most 96 atoms) to 8.4 min (at most 157 atoms, 7 faces) on 16 vCPUs (AMD EPYC), summing to 19 min.", "r²SCAN relaxation in a fixed cell, 3 runs (108 atoms, spin-polarised, cell with vacuum): from 17 min (20 k-points, 8 steps) to 53 min (20 k-points, 18 steps) on 16 vCPUs (Intel Xeon), summing to 92 min.", "r²SCAN single point, 6 runs (spin-polarised): from 6.4 min (54 atoms, 360 k-points) to 30 min (108 atoms, 40 k-points, cell with vacuum) on 16 vCPUs (Intel Xeon), summing to 93 min.", "r²SCAN single point with band energies (108 atoms, 36 k-points, bands at 14 k-points, spin-polarised, cell with vacuum): 21 min on 16 vCPUs (Intel Xeon).", "Together these used 60 vCPU-hours.", "These runs were for 3 cuts of its faces together."]}}